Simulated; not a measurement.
{"formula": "Mg4PdPt2Au", "space_group": "R-3m", "property": "Mössbauer parameters", "of": {"nucleus": "197Au"}, "method": {"name": "r²SCAN", "program": "dft", "known_error": "Those of linear gold(I) were 11 to 38% too small, and those of square-planar gold(III) up to 1.9 mm/s off, most of all where the measured one is near zero."}, "notes": ["Spin–orbit coupling is left out, which can move the gradients at and beside Pt and Au. In our tests it moved some heavy elements' by next to nothing, and Bi's in Bi₂Se₃ by over half.", "The line was fitted to shifts from −1.47 to +2.45 mm/s, so one outside that range may be further off."], "values": {"sites": {"Au": {"isomer_shift_mm_per_s": null, "quadrupole_splitting_mm_per_s": 0.11, "Vzz_1e21_V_per_m2": 1.03, "asymmetry": 0, "Vzz_axis": "along c (towards a neighbouring Mg)"}}}, "structure": {"cell": {"a": 4.491, "c": 22.006}, "sites": [["Mg", "6c", 0, 0, 0.1234], ["Mg", "6c", 0, 0, 0.3735], ["Pd", "3a", 0, 0, 0], ["Pt", "6c", 0, 0, 0.2503], ["Au", "3b", 0, 0, 0.5]], "relaxed_in": "r²SCAN", "starting_structure": "a calculated one from the Alexandria database"}, "ground_state": {"method": "r²SCAN", "program": "dft", "energy_above_hull_meV_per_atom": 20, "magnetic_order": "none"}, "notes_on_the_results": {"notes": ["The parameters are for atoms at rest. Velocities are for the γ ray of 77.3 keV. The splitting has the sign of eQVzz, for the ground level's tabulated quadrupole moment Q of +547 mb (Stone, IAEA, INDC(NDS)-0833, 2021).", "At Au the isomer shift comes out as +3.62 mm/s.", "At Au, a coarser mesh of k-points changes the quadrupole splitting by 0.01 mm/s.", "By Löwdin's projections in the DFT code, Au's d orbitals hold 9.82 electrons, and dxy + dx²−y² − (dxz + dyz)/2 − dz² is 0.00, with z along the axis of Vzz. These counts move charge from anions to cations, so they compare only between sites with like neighbours, and to about 0.03 electron. A positive imbalance makes Vzz more positive, but uneven p orbitals, which aren't counted, often outweigh it.", "The isomer shift is against a source in Pt, from the density at the nucleus by a straight line that is fitted to the measured shifts of 12 sites. It misses those by nearly a fifth of their range, so the shift isn't given as a value."]}, "run_times": {"this_property": ["r²SCAN single point with electric field gradients (8 atoms, 2,916 k-points): 66 s on 4 vCPUs (Intel Xeon).", "r²SCAN single point with electric field gradients on a coarser k-mesh as a check (8 atoms, 1,372 k-points): 46 s on 4 vCPUs (Intel Xeon).", "r²SCAN single point (8 atoms, 864 k-points): 29 s on 4 vCPUs (AMD EPYC).", "Together these used 9.4 vCPU-minutes."]}}